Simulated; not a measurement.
{"formula": "Y7Ru2Te2", "space_group": "Imm2", "property": "surface energy and work function", "of": {"face": "(0 1 0)", "termination": "half a plane of YTe2, with Y at 2.13 Å beneath it as cut"}, "method": {"name": "r²SCAN on a slab", "program": "dft", "known_error": "In our r²SCAN tests on four faces of Fe and Ni, work functions were 0.25 to 1.0 eV too low, and Fe's mean surface energy matched measurement; other magnets' are untested."}, "notes": ["The slab was started in the crystal's magnetic order, and no other was tried at the face.", "The surface stress is rough: in our test on one face of a metal, it went from 0.8 to 1.9 N/m with the mesh and the thickness.", "The moments are sizes, for each element's outermost atoms, however deep those lie. Each is within a sphere whose radius is about 0.4 of its atom's shortest bond, so a change in that bond at the face changes the value by that alone.", "The cut leaves half of one plane on each side, and a face that ends in a whole plane can have very different values.", "The cut breaks 16.2 Y–Te (3.17 to 3.24 Å) and 10.8 Y–Y (3.73 to 3.86 Å) bonds per nm², for the two new faces together.", "The slab is bare and stoichiometric. A learned potential (PET-OMat) chose its cut and starting positions, from which r²SCAN relaxed it. A reconstruction may have been missed, and no other thickness was tried.", "The values leave out spin–orbit coupling.", "The remaining notes are on the crystal's structure and ground state.", "r²SCAN can give a metal moments that are too large, or that the real one lacks, and can choose the wrong order."], "values": {"surface_energy_J_per_m2": 0.71, "work_function_eV": 3.62, "tensile_surface_stress_averaged_over_directions_N_per_m": 0.2, "outer_atoms_move_out_from_slab_middle_A": {"Y": -0.42, "Te": 0.0}, "moment_within_spheres_of_topmost_atoms_μB": {"Y": 0.23}, "their_moment_within_spheres_in_the_crystal_μB": {"Y": 0.31}}, "structure": {"cell": {"a": 3.98, "b": 15.972, "c": 9.331}, "sites": [["Y", "2a", 0, 0, 0], ["Y", "4d", 0, 0.1334, 0.4117], ["Y", "4d", 0, 0.3155, 0.621], ["Y", "4d", 0, 0.3493, 0.2565], ["Ru", "4d", 0, 0.2407, 0.9274], ["Te", "2a", 0, 0, 0.6627], ["Te", "2b", 0, 0.5, 0.7593]], "relaxed_in": "r²SCAN", "starting_structure": "a calculated one from the Open Quantum Materials Database", "slab": {"atoms": 44, "thickness_A": 16.0, "surface_cell": {"a": 3.98, "b": 18.66, "gamma": 90.0}}}, "ground_state": {"method": "r²SCAN", "program": "dft", "energy_above_hull_meV_per_atom": 2, "magnetic_order": "ferromagnetic"}, "notes_on_the_results": {"notes": ["Another cut of this face gives 0.77 J/m², as the mean of its two sides."]}, "run_times": {"this_property": ["The learned potential PET-OMat, first guess at the structure, which DFT may not use (11 atoms): 7 s on 4 vCPUs (AMD EPYC).", "The learned potential PET-OMat, screening and relaxations of candidate slabs, 3 runs (at most 96 atoms): from 78 s (1 face) to 3.6 min (14 faces) on 16 vCPUs (AMD EPYC), summing to 6.9 min.", "r²SCAN relaxation in a fixed cell, 5 runs (spin-polarised, cell with vacuum): from 3.0 min to 6.4 min (both of those: 22 atoms, 40 k-points, 5 steps) on 16 vCPUs, summing to 23 min.", "r²SCAN relaxation in a fixed cell (22 atoms, 40 k-points, spin-polarised, cell with vacuum, 7 steps): 20 s on one H100 GPU.", "r²SCAN single point, 9 runs (spin-polarised): from 2.1 min (11 atoms, 784 k-points) to 7.3 min (22 atoms, 378 k-points) on 16 vCPUs, summing to 42 min.", "Together these used 19 vCPU-hours and 20 s of an H100.", "These runs were for 5 cuts of its faces together."]}}